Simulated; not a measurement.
{"formula": "Sc2(SeO3)3·3H2O", "space_group": "R3c", "property": "Raman spectrum", "method": {"name": "harmonic modes at Γ, from force constants, Born charges and Raman tensors by perturbation theory in r²SCAN, with Placzek's formula for a powder's areas at 532 nm and 300 K, off resonance", "program": "The DFT code, with our own scripts for the modes, their symmetries and their areas", "known_error": "In our tests on 40 insulators, half of 110 measured Raman lines were met within 1.4%, and nine in ten within 7%; the line of largest area was the one that is measured strongest in 8 of 10 crystals (whose spectra we took from memory), and no efficiency was set against a measured one."}, "notes": ["Strongest means of largest area. Widths aren't calculated, and a narrow line may stand taller.", "Only a few kinds of bond are examined in naming a mode's motion, so it may also stretch others.", "Stability away from Γ wasn't calculated.", "The remaining notes are on the crystal's structure and ground state.", "The gap in r²SCAN is typically 20 to 30% too narrow, by our tests."], "caution": "Some of these results are doubtful; see the notes after them.", "values": {"lines_allowed_by_symmetry": 67, "strongest_line_cm-1": 863, "strongest_line_percent_of_area": 6, "strongest_line_efficiency_1e-9_per_cm_per_sr": 42, "total_efficiency_1e-9_per_cm_per_sr": 650, "lines": [{"frequency_cm-1": 49, "symmetry": "E", "area_percent_of_strongest": null, "kinetic_energy_and_motion": "O 73%, Se 17%; turns SeO₃ groups"}, {"frequency_cm-1": 60, "symmetry": "A1", "area_percent_of_strongest": 9, "kinetic_energy_and_motion": "Se 62%, O 37%; shifts SeO₃ groups"}, {"frequency_cm-1": 60, "symmetry": "E", "area_percent_of_strongest": 17, "kinetic_energy_and_motion": "Se 52%, O 37%; shifts SeO₃ groups"}, {"frequency_cm-1": 77, "symmetry": "E", "area_percent_of_strongest": "<1", "kinetic_energy_and_motion": "Se 50%, O 38%; shifts SeO₃ groups"}, {"frequency_cm-1": 94, "symmetry": "E", "area_percent_of_strongest": 17, "kinetic_energy_and_motion": "O 63%, Se 27%"}, {"frequency_cm-1": 97, "symmetry": "A1", "area_percent_of_strongest": 13, "kinetic_energy_and_motion": "Se 62%, O 26%; shifts SeO₃ groups"}, {"frequency_cm-1": 98, "symmetry": "E", "area_percent_of_strongest": 50, "kinetic_energy_and_motion": "O 69%, Se 18%; shifts H₂O groups"}, {"frequency_cm-1": 111, "symmetry": "E", "area_percent_of_strongest": 67, "kinetic_energy_and_motion": "Se 52%, O 39%; shifts SeO₃ groups"}, {"frequency_cm-1": 120, "symmetry": "E", "area_percent_of_strongest": 2, "kinetic_energy_and_motion": "O 69%, Se 16%"}, {"frequency_cm-1": 120, "symmetry": "A1", "area_percent_of_strongest": 6, "kinetic_energy_and_motion": "O 93%; shifts H₂O groups"}, {"frequency_cm-1": 133, "symmetry": "A1", "area_percent_of_strongest": 13, "kinetic_energy_and_motion": "O 75%, Se 20%; turns SeO₃ groups"}, {"frequency_cm-1": 134, "symmetry": "E", "area_percent_of_strongest": 31, "kinetic_energy_and_motion": "Se 48%, O 46%; shifts SeO₃ groups"}, {"frequency_cm-1": 153, "symmetry": "E", "area_percent_of_strongest": 15, "kinetic_energy_and_motion": "O 65%, Se 29%"}, {"frequency_cm-1": 161, "symmetry": "E", "area_percent_of_strongest": 20, "kinetic_energy_and_motion": "O 75%, Se 16%"}, {"frequency_cm-1": 175, "symmetry": "A1", "area_percent_of_strongest": 45, "kinetic_energy_and_motion": "O 82%; shifts H₂O groups"}, {"frequency_cm-1": 175, "symmetry": "E", "area_percent_of_strongest": 18, "kinetic_energy_and_motion": "O 76%"}, {"frequency_cm-1": 178, "symmetry": "E", "area_percent_of_strongest": 31, "kinetic_energy_and_motion": "O 68%, Sc 16%"}, {"frequency_cm-1": 187, "symmetry": "E", "area_percent_of_strongest": 3, "kinetic_energy_and_motion": "O 83%"}, {"frequency_cm-1": 209, "symmetry": "A1", "area_percent_of_strongest": 6, "kinetic_energy_and_motion": "O 62%, Sc 32%"}, {"frequency_cm-1": 216, "symmetry": "E", "area_percent_of_strongest": 4, "kinetic_energy_and_motion": "O 60%, Sc 31%"}, {"frequency_cm-1": 227, "symmetry": "A1", "area_percent_of_strongest": 17, "kinetic_energy_and_motion": "O 80%; turns SeO₃ groups"}, {"frequency_cm-1": 250, "symmetry": "E", "area_percent_of_strongest": 2, "kinetic_energy_and_motion": "O 56%, Sc 29%"}, {"frequency_cm-1": 259, "symmetry": "E", "area_percent_of_strongest": 28, "kinetic_energy_and_motion": "O 73%, Sc 21%"}, {"frequency_cm-1": 261, "symmetry": "A1", "area_percent_of_strongest": 40, "kinetic_energy_and_motion": "O 51%, Sc 36%"}, {"frequency_cm-1": 269, "symmetry": "E", "area_percent_of_strongest": 10, "kinetic_energy_and_motion": "O 52%, Sc 41%"}, {"frequency_cm-1": 299, "symmetry": "E", "area_percent_of_strongest": 3, "kinetic_energy_and_motion": "O 66%, Sc 29%"}, {"frequency_cm-1": 316, "symmetry": "E", "area_percent_of_strongest": 11, "kinetic_energy_and_motion": "O 77%, Sc 20%; bends SeO₃ groups"}, {"frequency_cm-1": 341, "symmetry": "A1", "area_percent_of_strongest": 9, "kinetic_energy_and_motion": "O 70%, Sc 25%; stretches Sc–O"}, {"frequency_cm-1": 355, "symmetry": "E", "area_percent_of_strongest": 7, "kinetic_energy_and_motion": "O 84%; bends SeO₃ groups"}, {"frequency_cm-1": 367, "symmetry": "E", "area_percent_of_strongest": 12, "kinetic_energy_and_motion": "O 80%; shifts H₂O groups"}, {"frequency_cm-1": 371, "symmetry": "E", "area_percent_of_strongest": 11, "kinetic_energy_and_motion": "O 73%; shifts H₂O groups"}, {"frequency_cm-1": 381, "symmetry": "A1", "area_percent_of_strongest": 15, "kinetic_energy_and_motion": "O 72%; bends SeO₃ groups"}, {"frequency_cm-1": 390, "symmetry": "E", "area_percent_of_strongest": 23, "kinetic_energy_and_motion": "O 61%, Sc 30%; stretches Sc–O"}, {"frequency_cm-1": 413, "symmetry": "A1", "area_percent_of_strongest": 14, "kinetic_energy_and_motion": "O 71%, Sc 19%; stretches Sc–O"}, {"frequency_cm-1": 445, "symmetry": "E", "area_percent_of_strongest": 25, "kinetic_energy_and_motion": "O 59%, H 18%; bends SeO₃ groups"}, {"frequency_cm-1": 454, "symmetry": "E", "area_percent_of_strongest": 20, "kinetic_energy_and_motion": "O 48%, H 30%, Sc 17%; stretches Sc–O"}, {"frequency_cm-1": 458, "symmetry": "E", "area_percent_of_strongest": 5, "kinetic_energy_and_motion": "H 62%, O 30%; turns H₂O groups"}, {"frequency_cm-1": 461, "symmetry": "A1", "area_percent_of_strongest": 42, "kinetic_energy_and_motion": "O 62%, Sc 18%, Se 15%; bends SeO₃ groups"}, {"frequency_cm-1": 462, "symmetry": "E", "area_percent_of_strongest": 21, "kinetic_energy_and_motion": "H 45%, O 42%"}, {"frequency_cm-1": 481, "symmetry": "A1", "area_percent_of_strongest": 11, "kinetic_energy_and_motion": "H 82%, O 15%; turns H₂O groups"}, {"frequency_cm-1": 503, "symmetry": "A1", "area_percent_of_strongest": 87, "kinetic_energy_and_motion": "O 79%, Se 17%; bends SeO₃ groups"}, {"frequency_cm-1": 508, "symmetry": "E", "area_percent_of_strongest": 17, "kinetic_energy_and_motion": "O 65%, Se 16%; bends SeO₃ groups"}, {"frequency_cm-1": 523, "symmetry": "E", "area_percent_of_strongest": 11, "kinetic_energy_and_motion": "O 63%, H 17%; bends SeO₃ groups"}, {"frequency_cm-1": 641, "symmetry": "E", "area_percent_of_strongest": 28, "kinetic_energy_and_motion": "H 65%, O 28%; turns H₂O groups"}, {"frequency_cm-1": 645, "symmetry": "E", "area_percent_of_strongest": 8, "kinetic_energy_and_motion": "H 66%, O 25%; turns H₂O groups"}, {"frequency_cm-1": 645, "symmetry": "A1", "area_percent_of_strongest": 36, "kinetic_energy_and_motion": "H 64%, O 26%; turns H₂O groups"}, {"frequency_cm-1": 685, "symmetry": "E", "area_percent_of_strongest": 8, "kinetic_energy_and_motion": "H 57%, O 38%; turns H₂O groups"}, {"frequency_cm-1": 690, "symmetry": "E", "area_percent_of_strongest": 38, "kinetic_energy_and_motion": "H 52%, O 39%"}, {"frequency_cm-1": 699, "symmetry": "A1", "area_percent_of_strongest": 6, "kinetic_energy_and_motion": "H 86%; turns H₂O groups"}, {"frequency_cm-1": 705, "symmetry": "E", "area_percent_of_strongest": 29, "kinetic_energy_and_motion": "H 51%, O 41%"}, {"frequency_cm-1": 720, "symmetry": "E", "area_percent_of_strongest": 8, "kinetic_energy_and_motion": "O 73%; stretches Se–O antisymmetrically"}, {"frequency_cm-1": 724, "symmetry": "A1", "area_percent_of_strongest": 13, "kinetic_energy_and_motion": "O 53%, H 35%; stretches Se–O antisymmetrically"}, {"frequency_cm-1": 728, "symmetry": "E", "area_percent_of_strongest": 76, "kinetic_energy_and_motion": "O 70%, H 17%; stretches Se–O antisymmetrically"}, {"frequency_cm-1": 733, "symmetry": "E", "area_percent_of_strongest": 7, "kinetic_energy_and_motion": "H 47%, O 44%"}, {"frequency_cm-1": 804, "symmetry": "A1", "area_percent_of_strongest": 1, "kinetic_energy_and_motion": "O 86%; stretches Se–O antisymmetrically"}, {"frequency_cm-1": 844, "symmetry": "E", "area_percent_of_strongest": 37, "kinetic_energy_and_motion": "O 91%; stretches Se–O symmetrically"}, {"frequency_cm-1": 859, "symmetry": "E", "area_percent_of_strongest": 67, "kinetic_energy_and_motion": "O 88%; stretches Se–O symmetrically"}, {"frequency_cm-1": 863, "symmetry": "A1", "area_percent_of_strongest": 100, "kinetic_energy_and_motion": "O 91%; stretches Se–O symmetrically"}, {"frequency_cm-1": 1644, "symmetry": "E", "area_percent_of_strongest": "<1", "kinetic_energy_and_motion": "H 93%; bends H₂O groups"}, {"frequency_cm-1": 1647, "symmetry": "E", "area_percent_of_strongest": 5, "kinetic_energy_and_motion": "H 93%; bends H₂O groups"}, {"frequency_cm-1": 1654, "symmetry": "A1", "area_percent_of_strongest": "<1", "kinetic_energy_and_motion": "H 93%; bends H₂O groups"}, {"frequency_cm-1": 3380, "symmetry": "E", "area_percent_of_strongest": 50, "kinetic_energy_and_motion": "H 94%; stretches O–H"}, {"frequency_cm-1": 3384, "symmetry": "E", "area_percent_of_strongest": 29, "kinetic_energy_and_motion": "H 95%; stretches O–H"}, {"frequency_cm-1": 3392, "symmetry": "A1", "area_percent_of_strongest": 52, "kinetic_energy_and_motion": "H 94%; stretches O–H"}, {"frequency_cm-1": 3634, "symmetry": "E", "area_percent_of_strongest": 4, "kinetic_energy_and_motion": "H 94%; stretches O–H"}, {"frequency_cm-1": 3636, "symmetry": "A1", "area_percent_of_strongest": 91, "kinetic_energy_and_motion": "H 94%; stretches O–H"}, {"frequency_cm-1": 3642, "symmetry": "E", "area_percent_of_strongest": 41, "kinetic_energy_and_motion": "H 94%; stretches O–H"}], "optical_modes_by_where_symmetry_allows_them": {"Raman and infrared": "22A1 + 45E", "neither Raman nor infrared": "23A2"}, "mean_electronic_permittivity": 2.98}, "structure": {"cell": {"a": 9.664, "c": 20.813}, "sites": [["Sc", "6a", 0, 0, 0], ["Sc", "6a", 0, 0, 0.2358], ["H", "18b", 0.0307, 0.4457, 0.1075], ["H", "18b", 0.1199, 0.2038, 0.3912], ["Se", "18b", 0.1636, 0.3871, 0.2835], ["O", "18b", 0.0641, 0.1955, 0.4311], ["O", "18b", 0.05, 0.2058, 0.7898], ["O", "18b", 0.1845, 0.4694, 0.7187], ["O", "18b", 0.182, 0.4759, 0.8446]], "relaxed_in": "r²SCAN", "starting_structure": "a measured one from the Crystallography Open Database"}, "ground_state": {"method": "r²SCAN", "program": "dft", "energy_above_hull_meV_per_atom": 0, "magnetic_order": "none"}, "notes_on_the_results": {"notes": ["Its lines under 50 cm⁻¹ aren't counted among the strongest, in the shares or in the efficiencies. They lie close to the laser's own line, and their areas go nearly as the inverse square of an unsure frequency. As calculated, and in percent of the strongest line above 50 cm⁻¹, the area is 9 at 49 cm⁻¹.", "The line at 3636 cm⁻¹ is 91% as strong as the strongest, so a small error could make them change places.", "In the vibration at 863 cm⁻¹, with the largest move of an atom taken as 0.1 Å, the first-order changes of length include +0.05 to +0.11 Å for Se–O (1.69 to 1.72 Å long, and changing most at 1.69) and −0.08 to 0.00 Å for Sc–O (2.03 to 2.20 Å long, and changing most at 2.07).", "For the three strongest lines above 50 cm⁻¹, the sites with at least 15% of the kinetic energy are: O4 (50%) and O2 (30%) in the A1 line at 863 cm⁻¹; H2 (94%) in the A1 line at 3636 cm⁻¹; O4 (39%), O2 (36%) and Se (17%) in the A1 line at 503 cm⁻¹. An element's sites are numbered in the structure's order.", "Polar modes are given at their transverse frequencies, with only the Raman area that is scattered within about 15 cm⁻¹ of those. Their longitudinal and oblique waves scatter at other frequencies, up to 3654 cm⁻¹, and are left out of the lines, the total and the shares."]}, "run_times": {"this_property": ["r²SCAN DFPT Γ-point phonons, permittivity and Born charges with their ground state (46 atoms, 3×3×3 k-mesh, further k-points of its own for the field's response): 80 s on 16 vCPUs (AMD EPYC).", "r²SCAN DFPT Raman tensors and χ⁽²⁾ with their ground state (46 atoms, 2×2×2 k-mesh, further k-points of its own for the field's response): 1.8 min on 16 vCPUs (Intel Xeon).", "Together these used 51 vCPU-minutes."]}}